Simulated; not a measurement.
{"formula": "CaMn2Bi2", "space_group": "P-3m1", "property": "relaxed structure and formation energy", "method": {"name": "r²SCAN+rVV10", "program": "dft", "known_error": "On compounds with a large volume per atom in our tests, it missed measured formation enthalpies by 0.06 eV per atom and volumes by 1.7% on average. Its competing phases and elements may have used one too. Put on one zero, their energies agreed within 0.13 meV per atom in nine of ten, but about one magnetic run in fifty ended in another state."}, "notes": ["A learned potential took the relaxation's first steps, and DFT finished it. No distortion of lower symmetry was looked for, except any that an order of spins or orbitals brings, so the crystal may be unstable against one.", "The values with spin–orbit coupling rest on a further run, with no atom moved and the spins started along c. All the others leave it out. In our tests on four compounds of Pb, formation energies lay 0.12 eV per atom below measured enthalpies on average without the coupling, and 0.03 below with it.", "The hull is built from a list of measured and predicted phases of these elements, in the same method. Most of those were relaxed by a learned potential and then loosely by DFT, which in a few left the potential's cell as it was.", "In our tests the cohesive energies of 22 transition metals missed by 0.4 eV per atom on average, and a compound carries its elements' errors in proportion.", "Without spin–orbit coupling, which lowers free atoms of Tl, Pb, Bi and Po, the cohesive energy is too high.", "Our list of phases has no other structure of this formula, so none was compared.", "Its two gaps alone don't show whether spin–orbit coupling has inverted the bands.", "Without spin–orbit coupling, the gap in r²SCAN+rVV10 of a compound of Pb, Bi or Po can be far wider than the real one, as it is in PbTe and Bi₂Te₃.", "With spin–orbit coupling a gap in r²SCAN+rVV10 is usually too narrow, unless the bands are inverted, so it needn't be nearer the real one than the gap without.", "r²SCAN+rVV10 can choose the wrong magnetic order, or give one to a crystal that really has none."], "structure": {"cell": {"a": 4.596, "c": 7.561}, "sites": [["Ca", "1a", 0, 0, 0], ["Mn", "2d", "1/3", "2/3", 0.3834], ["Bi", "2d", "1/3", "2/3", 0.7519]], "relaxed_in": "r²SCAN+rVV10", "before_relaxation": {"source": "a calculated one from the Materials Project", "space_group": "P-3m1", "cell": {"a": 4.626, "c": 7.729}, "sites": [["Ca", "1a", 0, 0, 0], ["Mn", "2d", "1/3", "2/3", 0.3793], ["Bi", "2d", "1/3", "2/3", 0.7512]]}}, "values": {"formation_energy_eV_per_atom": -0.407, "energy_above_hull_meV_per_atom": 8, "cohesive_energy_eV_per_atom": 3.25, "band_gap_eV": 0.46, "gap_is_direct": false, "least_direct_gap_eV": 0.97, "density_g_per_cm3": 6.82, "volume_Å3_per_atom": 27.66, "magnetic_order": "antiferromagnetic", "kind_of_order_is_decided_in_this_method": true, "net_moment_μB_per_formula_unit": 0.0, "formation_energy_with_spin_orbit_eV_per_atom": -0.378, "band_gap_with_spin_orbit_eV": 0.1, "dimensions_of_bonding": 3, "is_polar": false, "nearest_neighbours_Å": {"Mn–Bi": 2.79, "Ca–Bi": 3.25}, "neighbours": {"Ca": "6 Bi at 3.25 Å [octahedron]", "Mn": "4 Bi (1 at 2.79 and 3 at 2.84 Å) and 3 Mn at 3.19 Å", "Bi": "4 Mn (1 at 2.79 and 3 at 2.84 Å) and 3 Ca at 3.25 Å"}, "shortest_distances_of_other_pairs_Å": {"Ca–Mn": 3.93}, "lowest_mixture_of_other_formulas": [{"formula": "CaMnBi2", "space_group": "P4/nmm", "share_of_atoms": 0.8, "formation_energy_eV_per_atom": -0.518, "structure_is_from": "the Materials Project"}, {"formula": "Mn", "share_of_atoms": 0.2}], "energy_above_that_mixture_meV_per_atom": 8}, "measured": ["The measured magnetic order is antiferromagnetic, in a collinear pattern, by neutron diffraction, at low temperature (quoted by Sangeetha et al., arXiv:1710.05976, 2017).", "The measured ordered moment of its Mn atoms is 3.85 μB, at 5 K, by neutron diffraction, on a powder (Gibson et al., Physical Review B, 2015).", "The measured Néel temperature is 150 K, by magnetic susceptibility and heat capacity, on a single crystal (Piva et al., arXiv:1907.09984, 2019).", "The measured direction of the moments is in the basal plane, by neutron diffraction (quoted by Sangeetha et al., arXiv:1710.05976, 2017).", "The measured bulk modulus is 38.6 GPa, at 296 K, by x-ray diffraction under pressure, on a single crystal (Gui et al., arXiv:1907.07203, 2019).", "The measured pressure of the first change of structure is 2.35 GPa, to a monoclinic P2₁/m structure, at room temperature, from the drop in resistivity, on a single crystal (Gui et al., arXiv:1907.07203, 2019).", "A real order can be non-collinear, or repeat over a longer distance than any of the few arrangements that are calculated.", "An ordered moment that is measured by neutrons includes the orbital part, and in an antiferromagnet is lowered by zero-point fluctuations of the spins, while a calculated one is the spin within a sphere."], "notes_on_the_results": {"notes": ["The formation energy is relative to fcc Ca, antiferromagnetic δ-Mn (lower in r²SCAN+rVV10 than its usual form) and rhombohedral Bi.", "The relaxed crystal is itself among the listed phases, one from the Materials Project, and the Materials Project or the COD lists a sample in its space group.", "The band gap is indirect, from Γ to M. The least direct gap lies at Γ."]}, "run_times": {"relaxation_and_ground_state": ["r²SCAN+rVV10 single point, 7 runs (5 atoms, spin-polarised): from 7 s (75 k-points) to 18 s (576 k-points, light settings) on 4 vCPUs (AMD EPYC), summing to 1.8 min.", "r²SCAN+rVV10 single point, 10 runs (spin-polarised): from 7 s (10 atoms, 225 k-points, light settings) to 28 s (20 atoms, 144 k-points, light settings) on 16 vCPUs (AMD EPYC), summing to 2.2 min.", "r²SCAN+rVV10 relaxation, 3 runs (spin-polarised, 6 steps): from 12 s (5 atoms, 320 k-points) to 15 s (5 atoms, 196 k-points) on 16 vCPUs (AMD EPYC), summing to 40 s.", "r²SCAN+rVV10 single point with band energies (5 atoms, 384 k-points, bands at 117 k-points, spin-polarised): 14 s on 16 vCPUs (AMD EPYC).", "r²SCAN+rVV10 single point with band energies, 2 runs (5 atoms, spin-polarised): 9 s (144 k-points, bands at 10 k-points) and 16 s (384 k-points, bands at 13 k-points) on 4 vCPUs (AMD EPYC).", "r²SCAN+rVV10+SOC single point with band energies (5 atoms, 144 k-points, bands at 10 k-points): 92 s on 4 vCPUs (AMD EPYC).", "r²SCAN+rVV10+SOC single point with band energies (5 atoms, 144 k-points, with a search for the band edges over many further k-points): 67 s on 16 vCPUs (AMD EPYC).", "Together these used 83 vCPU-minutes."]}}